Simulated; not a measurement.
{"formula": "Ti4InC2", "space_group": "R-3m", "property": "plasma frequency and Fermi velocity", "method": {"name": "r²SCAN", "program": "The DFT code and BoltzTraP2 26.3.1", "known_error": "In our tests on 28 metals, its plasma frequencies missed the measured ones by 13% in the median and were mostly too high, most of all in the magnets Fe and FeSn, at 1.7 and 2.6 times the measured."}, "notes": ["BoltzTraP2 interpolated the bands from 228 irreducible k-points. The sums over the Fermi surface are at 300 K, without spin–orbit coupling. The plasma frequency is Drude's, unscreened. All electrons are taken to have one mean free path λ, which isn't calculated. Correlations that make electrons heavier are left out."], "values": {"plasma_frequency_eV": 3.5, "rms_fermi_velocity_1e5_m_per_s": 3.82, "resistivity_times_mean_free_path_1e-16_ohm_m2": 17.2, "lowest_plasma_frequency_eV": 2.33, "highest_plasma_frequency_eV": 3.95, "resistivity_times_mean_free_path_along_best_axis_1e-16_ohm_m2": 13.6, "resistivity_times_mean_free_path_along_worst_axis_1e-16_ohm_m2": 37.1}, "structure": {"cell": {"a": 3.099, "c": 35.941}, "sites": [["Ti", "6c", 0, 0, 0.1313], ["Ti", "6c", 0, 0, 0.2653], ["In", "3a", 0, 0, 0], ["C", "6c", 0, 0, 0.4319]], "relaxed_in": "r²SCAN", "starting_structure": "a calculated one from the Alexandria database"}, "ground_state": {"method": "r²SCAN", "program": "dft", "energy_above_hull_meV_per_atom": 43, "magnetic_order": "none"}, "notes_on_the_results": {"notes": ["The plasma frequency is 3.95 eV in the ab plane and 2.33 along c, with a root mean square of 3.50. On their own k-mesh, these sums have 0.46 states per eV and atom at the Fermi level.", "The resistivity times λ is 13.6 × 10⁻¹⁶ Ω m² in the ab plane and 37.1 along c, with a harmonic mean of 17.2."]}, "run_times": {"this_property": ["r²SCAN single point with band energies, 2 runs (7 atoms, 578 k-points): 12 s (bands at 111 k-points) and 18 s (bands at 228 k-points) on 4 vCPUs (AMD EPYC).", "r²SCAN single point with band energies (7 atoms, 578 k-points, bands at 320 k-points): 10 s on 16 vCPUs (AMD EPYC).", "BoltzTraP2, band interpolation and Boltzmann transport, 2 runs (7 atoms, 4 bands): 4 s (111 irreducible k-points) and 5 s (228 irreducible k-points) on 4 vCPUs (AMD EPYC).", "Together these used 5.3 vCPU-minutes."]}}